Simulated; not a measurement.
{"formula": "Y2Ir3Ga", "space_group": "R-3m", "property": "relaxed structure and formation energy", "method": {"name": "r²SCAN", "program": "dft", "known_error": "On alloys and other crystals with few anions or none in our tests, it missed measured formation enthalpies by 0.05 eV per atom and volumes by 1.5% on average. Its competing phases and elements may have used any of our builds. Put on one zero, their energies agreed within 0.13 meV per atom in nine of ten, but about one magnetic run in fifty ended in another state."}, "notes": ["A learned potential took the relaxation's first steps, and DFT finished it. No distortion of lower symmetry was looked for, except any that an order of spins or orbitals brings, so the crystal may be unstable against one.", "The values with spin–orbit coupling rest on a further run, with no atom moved. All the others leave it out.", "The hull is built from a list of measured and predicted phases of these elements, in the same method. Most of those were relaxed by a learned potential and then loosely by DFT, which in a few left the potential's cell as it was.", "In our tests the cohesive energies of 22 transition metals missed by 0.4 eV per atom on average, and a compound carries its elements' errors in proportion.", "The states at the Fermi level are averaged over about 0.1 eV.", "The formation energy is relative to hcp Y (ferromagnetic in r²SCAN, unlike the real metal; the moments lower that metal by about 40 meV per Y atom), fcc Ir and α-Ga."], "caution": "Some of these results are doubtful; see the notes after them.", "structure": {"cell": {"a": 5.55, "c": 12.039}, "sites": [["Y", "6c", 0, 0, 0.3731], ["Ir", "9d", 0.5, 0, 0.5], ["Ga", "3a", 0, 0, 0]], "relaxed_in": "r²SCAN", "before_relaxation": {"source": "a guess, made by putting other elements into another crystal's structure, and relaxing or resizing it with learned potentials", "space_group": "R-3m", "cell": {"a": 5.482, "c": 12.314}, "sites": [["Y", "6c", 0, 0, 0.3737], ["Ir", "9d", 0.5, 0, 0.5], ["Ga", "3a", 0, 0, 0]]}}, "values": {"formation_energy_eV_per_atom": -0.897, "energy_above_hull_meV_per_atom": 11, "cohesive_energy_eV_per_atom": 6.31, "band_gap_eV": 0.0, "states_at_fermi_level_per_eV_per_atom": 0.51, "unenhanced_sommerfeld_coefficient_mJ_per_K2_per_mol_of_atoms": 1.2, "density_g_per_cm3": 12.78, "volume_Å3_per_atom": 17.84, "magnetic_order": "none", "formation_energy_with_spin_orbit_eV_per_atom": -0.89, "band_gap_with_spin_orbit_eV": 0.0, "states_at_fermi_level_with_spin_orbit_per_eV_per_atom": 0.52, "dimensions_of_bonding": 3, "is_polar": false, "nearest_neighbours_Å": {"Ir–Ga": 2.57, "Y–Ir": 2.96}, "neighbours": {"Y": "9 Ir (3 at 2.96 and 6 at 3.17 Å), 4 Y (1 at 3.06 and 3 at 3.34 Å) and 3 Ga at 3.24 Å", "Ir": "2 Ga at 2.57 Å, 4 Ir at 2.78 Å and 6 Y (2 at 2.96 and 4 at 3.17 Å) [icosahedron]", "Ga": "6 Ir at 2.57 Å and 6 Y at 3.24 Å [icosahedron]"}, "lowest_mixture_of_other_formulas": [{"formula": "YIr2", "space_group": "Fd-3m", "share_of_atoms": 0.5, "formation_energy_eV_per_atom": -0.872, "structure_is_from": "the Materials Project"}, {"formula": "YIrGa", "space_group": "Pnma", "share_of_atoms": 0.5, "formation_energy_eV_per_atom": -0.944, "structure_is_from": "the Materials Project"}], "energy_above_that_mixture_meV_per_atom": 11}, "notes_on_the_results": {"notes": ["Learned potentials relaxed some other structures of this formula and put them higher, and DFT didn't calculate them, so one may still be lower. The nearest is in space group P6_3/mmc, and is estimated to lie about 10 meV per atom higher.", "The relaxed crystal is itself among the listed phases, one built by analogy with a form of Y₂NiIr₃.", "No lower state came from starting with parallel spins."]}, "run_times": {"relaxation_and_ground_state": ["The learned potential PET-MAD, first guess at the structure, which DFT may not use (6 atoms): 10 s on 4 vCPUs (AMD EPYC).", "r²SCAN single point, 5 runs (6 atoms): from 7 s (7×7×7 k-mesh, light settings) to 12 s (900 k-points) on 4 vCPUs (AMD EPYC), summing to 48 s.", "r²SCAN relaxation (6 atoms, 7×7×7 k-mesh, 5 steps): 12 s on 4 vCPUs (AMD EPYC).", "r²SCAN single point with band energies (6 atoms, 484 k-points, bands at 247 k-points): 21 s on 4 vCPUs (AMD EPYC).", "r²SCAN single point with density of states (6 atoms, 243 k-points, 1,944-point k-mesh for the density of states): 9 s on 4 vCPUs (AMD EPYC).", "r²SCAN+SOC single point with density of states (6 atoms, 243 k-points, 1,944-point k-mesh for the density of states): 17 s on 16 vCPUs (AMD EPYC).", "Together these used 11 vCPU-minutes."]}}